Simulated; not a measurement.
{"formula": "CeCuOTe", "space_group": "P2_1/m", "property": "orbital make-up of the electronic states", "method": {"name": "r²SCAN, with Löwdin's projections of the states", "program": "our DFT code", "known_error": "In our tests on 61 crystals, our DFT code and VASP agreed within 0.05 eV on a centre and 1 point on a share nine times in ten, but another choice of orbitals often changes a share by 10 to 60% of itself, and typically moves a centre by 0.1 eV, or by 0.3 for an early metal's d and 0.7 for a metal's p."}, "notes": ["Our DFT code projects the states on free atoms' orbitals, made orthogonal by Löwdin's method, and our own script averages over energy, so counts and shares are approximate.", "A shell's centre is the mean energy of the middle 80% of its filled states, over all its element's atoms, and its marks are the means around their 10% and 90% points. Its count includes its share of the bonds, so a formally empty shell has one too.", "What a shell has below the lowest energy that is counted, as in the 2s bands of N, O and F, is left out, so its count can be short.", "Energies are from the valence-band top, and states are counted down to −12 eV, or −17 for Te 5s. A shell may have gaps between its marks, so its centre is a mean and needn't be a level. Weight in a distant band can pull a mark far out, and the centre too.", "The shares of the highest filled and the lowest empty state are means over any states that are degenerate with them. Those within 0.3 eV can differ, since a flatter band nearby can outweigh that state.", "The rest of the states lies in shells that aren't named, such as most elements' outer s, or in no orbital, as between the atoms. Most metals' empty p shells aren't projected on, so their neighbours' counts and shares take in part of that weight.", "The d shell of Ce is wide enough to take in part of the neighbours' states, so its weight in the filled states can be too high.", "These states are calculated without spin–orbit coupling, which would split Ce 4f and Te 5p.", "The remaining notes are on the crystal's structure and ground state.", "r²SCAN leaves the 4f electron of trivalent Ce at the Fermi level, which can make an insulator a metal. A partly filled 4f shell has several states in r²SCAN, and a calculation can end in one that is up to 0.1 eV per atom above the lowest.", "Beside the open 4f shell of trivalent Ce, Eu or Yb, the gap in r²SCAN usually opens at the 4f levels, and was 4 to 8 times too narrow in our tests on five oxides.", "r²SCAN can choose the wrong magnetic order, or give one to a crystal that really has none."], "caution": "The crystal's structure or ground state is in some doubt; see the notes after the results.", "values": {"filled_shells": {"Ce 5d": {"electrons_per_atom": 1.3, "centre_eV": -4.89, "lower_mark_eV": -5.9, "upper_mark_eV": -2.3}, "Ce 4f": {"electrons_per_atom": 1.2, "centre_eV": -0.56, "lower_mark_eV": -4.1, "upper_mark_eV": -0.1}, "Cu 3d": {"electrons_per_atom": 9.8, "centre_eV": -3.05, "lower_mark_eV": -4.3, "upper_mark_eV": -1.8}, "O 2p": {"electrons_per_atom": 4.7, "centre_eV": -4.8, "lower_mark_eV": -5.6, "upper_mark_eV": -3.9}, "Te 5s": {"electrons_per_atom": 1.7, "centre_eV": -12.36, "lower_mark_eV": -12.9, "upper_mark_eV": -9.7}, "Te 5p": {"electrons_per_atom": 4.7, "centre_eV": -3.89, "lower_mark_eV": -6.0, "upper_mark_eV": -1.4}}, "shares_within_0.3_eV_of_the_valence_band_top_percent": {"Ce 4f": 96, "Ce 5d": 1, "Te 5p": 1, "O 2p": 1, "the rest": 1}, "shares_within_0.3_eV_of_the_conduction_band_bottom_percent": {"Ce 4f": 84, "Ce 5d": 10, "Te 5p": 1, "Cu 3d": 1, "the rest": 4}, "shares_of_the_highest_filled_state_percent": {"Ce 4f": 86, "Te 5p": 5, "O 2p": 5, "Ce 5d": 1, "Cu 3d": 1}, "shares_of_the_lowest_empty_state_percent": {"Ce 4f": 68, "Ce 5d": 19, "Cu 3d": 2, "the rest": 11}, "other_spins_edge_below_the_valence_band_top_eV": 0.54, "other_spins_edge_above_the_conduction_band_bottom_eV": 0.47, "top_and_bottom_have_opposite_spins": false}, "structure": {"cell": {"a": 4.149, "b": 4.136, "c": 9.338, "beta": 91.48}, "sites": [["Ce", "2e", 0.2372, 0.25, 0.3752], ["Cu", "2e", 0.7878, 0.25, 0.0011], ["O", "2e", 0.7503, 0.25, 0.4983], ["Te", "2e", 0.2685, 0.25, 0.8245]], "relaxed_in": "r²SCAN", "starting_structure": "a calculated one from the Materials Project"}, "ground_state": {"method": "r²SCAN", "program": "our DFT code", "energy_above_hull_meV_per_atom": 14, "magnetic_order": "ferromagnetic", "kind_of_order_is_decided_in_this_method": false}, "notes_on_the_results": {"notes": ["The remaining notes are on the crystal's structure and ground state.", "The crystal's relaxation began in space group P4/nmm with 8 atoms in the primitive cell, and didn't keep that symmetry.", "The magnetic order is undecided, since an order that lay near or below parallel spins in rougher runs has no final run on this structure."]}, "run_times": {"this_property": ["Our DFT code, r²SCAN single point with density of states (16 atoms, 84 k-points, 588-point k-mesh for the density of states, spin-polarised): 5.3 min on 16 vCPUs (AMD EPYC)."]}}